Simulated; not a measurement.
{"formula": "Cs2Mo3As3", "space_group": "P-6m2", "property": "surface energy and work function", "of": {"face": "(1 0 -1 0)", "terminations": ["2 Cs, with As at 1.24 Å beneath it as cut", "Cs, with As at 0.09 Å beneath it as cut"]}, "method": {"name": "r²SCAN+rVV10 on a slab", "program": "dft", "known_error": "In our r²SCAN tests, work functions were 0.2 eV too low on average and up to 0.7 (37 faces of 16 crystals), and five elements' mean surface energies within 21% of measurement; compounds' are untested."}, "notes": ["The surface stress is rough: in our test on one face of a metal, it went from 0.8 to 1.9 N/m with the mesh and the thickness.", "The cut breaks 16.8 Cs–As (3.53 to 3.86 Å) bonds per nm², for the two new faces together.", "The slab's two sides differ, so its energy and stress are their means, and any pair of numbers is in the order of the terminations.", "The slab is bare and stoichiometric. A learned potential (PET-OMat) chose its cut and starting positions, from which r²SCAN+rVV10 relaxed it, with its middle held. A reconstruction may have been missed, and no other thickness was tried."], "values": {"mean_surface_energy_J_per_m2": 0.46, "work_function_eV": [1.74, 3.19], "mean_tensile_surface_stress_averaged_over_directions_N_per_m": 0.3, "outer_atoms_move_out_from_slab_middle_A": [{"Cs": -0.03}, {"Cs": -0.23}]}, "structure": {"cell": {"a": 10.752, "c": 4.441}, "sites": [["Cs", "1a", 0, 0, 0], ["Cs", "3k", 0.2052, 0.7948, 0.5], ["Mo", "3j", 0.7552, 0.2448, 0], ["Mo", "3k", 0.5833, 0.4167, 0.5], ["As", "3j", 0.5048, 0.4952, 0], ["As", "3k", 0.8307, 0.1693, 0.5]], "relaxed_in": "r²SCAN+rVV10", "starting_structure": "a calculated one from the Open Quantum Materials Database", "slab": {"atoms": 32, "thickness_A": 18.6, "surface_cell": {"a": 4.44, "b": 10.75, "gamma": 90.0}}}, "ground_state": {"method": "r²SCAN+rVV10", "program": "dft", "energy_above_hull_meV_per_atom": 0, "magnetic_order": "none"}, "notes_on_the_results": {"notes": ["Another cut of this face gives 0.43 J/m², as the mean of its two sides."]}, "run_times": {"this_property": ["The learned potential PET-OMat, first guess at the structure, which DFT may not use (16 atoms): 7 s on 4 vCPUs (AMD EPYC).", "The learned potential PET-OMat, screening and relaxations of candidate slabs, 3 runs (at most 112 atoms): from 67 s (1 face) to 4.7 min (10 faces) on 16 vCPUs (AMD EPYC), summing to 7.9 min.", "r²SCAN+rVV10 relaxation in a fixed cell, 5 runs (cell with vacuum): from 79 s (32 atoms, 18 k-points, 9 steps) to 9.1 min (48 atoms, 18 k-points, 9 steps) on 16 vCPUs, summing to 20 min.", "r²SCAN+rVV10 single point, 9 runs: from 39 s (32 atoms, 39 k-points, cell with vacuum) to 5.0 min (48 atoms, 26 k-points, cell with vacuum) on 16 vCPUs, summing to 17 min.", "Together these used 12 vCPU-hours.", "These runs were for 5 cuts of its faces together."]}}